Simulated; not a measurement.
{"formula": "TaPtS5", "space_group": "Cmcm", "property": "Seebeck coefficient against doping and temperature", "of": {"carriers": "electrons"}, "method": {"name": "Boltzmann equation at a constant relaxation time, on HSE06's bands with spin–orbit coupling, as our own script fitted them to its levels and r²SCAN's", "program": "The DFT code and BoltzTraP2 26.3.1", "known_error": "In our tests on five undoped semimetals at 300 K, it had the wrong sign in two, and missed the measured coefficients by 8 to 79 μV/K, while it gave another, Fe₂VAl, a false gap of about 1 eV. In later tests with the DFT code on ScAs and WSi₂, whose bands overlap by over 1 eV, it had the right signs, and missed their small coefficients by up to 7 μV/K. Our only test on a doped crystal whose bands overlap by over 0.1 eV in r²SCAN was Cu₃SbSe₄, which is really a semiconductor, and there it missed measured coefficients by up to 370 μV/K. Our checks add no k-points between the lines that a note describes, so a value can occasionally be off by several times what they show, above all where many bands cross near an edge, as in a supercell."}, "notes": ["Each mass is that of one parabolic band with as many electrons and the same conductivity or Seebeck coefficient. Those are of the electrons alone, and count the undoped crystal's own among them. The Seebeck mass is null where no such band was found.", "While one sign of carrier conducts, the coefficient depends on how the relaxation time changes with energy, and not on its length. The second set of values has scattering in proportion to the density of states, which in doped crystals missed measurements by more, nearly always falling short, and sometimes had the wrong sign. Among undoped semimetals it had the measured sign in CoSi, NbP, NbAs, TaAs and ScAs, but on r²SCAN's bands not in Fe₂VAl.", "The highest power factor is sought among the dopings of 10¹⁷ to 10²¹ per cm³ that give the coefficient the carriers' own sign, and leave the Fermi level within 0.5 eV of the overlap.", "Doping only moves the Fermi level in the static crystal's bands, which is crude at 10²¹ per cm³. Phonon drag and polarons are left out, and whether the crystal can be so doped or so heated isn't calculated."], "caution": "Some of these results are doubtful; see the notes after them.", "structure": {"cell": {"a": 3.376, "b": 12.066, "c": 13.569}, "sites": [["Pt", "4a", 0, 0, 0], ["Ta", "4c", 0, 0.4964, 0.25], ["S", "4c", 0, 0.846, 0.25], ["S", "8f", 0, 0.1026, 0.1486], ["S", "8f", 0, 0.3941, 0.0801]], "relaxed_in": "r²SCAN+rVV10", "starting_structure": "a calculated one from the Open Quantum Materials Database"}, "values": {"net_doping_per_cm3": [1e+18, 1e+19, 1e+20, 1e+21], "seebeck_coefficient_microvolt_per_K": {"300 K": [1, 1, 0, -3], "600 K": [3, 3, 2, -5], "900 K": [3, 3, 3, -4]}, "seebeck_coefficient_with_scattering_by_density_of_states_microvolt_per_K": {"300 K": [-32, -32, -32, -8], "600 K": [-45, -45, -44, -11], "900 K": [-47, -47, -45, -12]}, "seebeck_coefficient_by_axis_microvolt_per_K": {"a": {"300 K": [-2, -2, -3, -3], "600 K": [-4, -4, -4, -5], "900 K": [-4, -4, -4, -4]}, "b": {"300 K": [null, null, null, null], "600 K": [null, null, null, null], "900 K": [null, null, null, null]}, "c": {"300 K": [9, 9, 6, -3], "600 K": [16, 16, 14, -6], "900 K": [17, 16, 15, -5]}}, "conductivity_over_relaxation_time_1e18_per_ohm_m_s": {"300 K": [120, 120, 120, 130], "600 K": [120, 120, 120, 130], "900 K": [120, 120, 120, 130]}, "conductivity_over_relaxation_time_by_axis_1e18_per_ohm_m_s": {"a": {"300 K": [260, 260, 260, 280], "600 K": [260, 260, 260, 280], "900 K": [270, 270, 270, 280]}, "b": {"300 K": [null, null, null, null], "600 K": [null, null, null, null], "900 K": [null, null, null, null]}, "c": {"300 K": [93, 93, 92, 95], "600 K": [99, 98, 97, 97], "900 K": [100, 100, 100, 99]}}, "undoped_seebeck_coefficient_microvolt_per_K": {"300 K": 1, "600 K": 3, "900 K": 3}, "undoped_seebeck_coefficient_with_scattering_by_density_of_states_microvolt_per_K": {"300 K": -32, "600 K": -45, "900 K": -47}, "undoped_seebeck_coefficient_by_axis_microvolt_per_K": {"a": {"300 K": -2, "600 K": -4, "900 K": -4}, "b": {"300 K": null, "600 K": null, "900 K": null}, "c": {"300 K": 9, "600 K": 16, "900 K": 17}}, "undoped_conductivity_over_relaxation_time_1e18_per_ohm_m_s": {"300 K": 120, "600 K": 120, "900 K": 120}, "undoped_conductivity_over_relaxation_time_by_axis_1e18_per_ohm_m_s": {"a": {"300 K": 260, "600 K": 260, "900 K": 270}, "b": {"300 K": null, "600 K": null, "900 K": null}, "c": {"300 K": 93, "600 K": 99, "900 K": 100}}, "undoped_carriers_of_each_sign_per_cm3": {"300 K": 2.7e+21, "600 K": 2.7e+21, "900 K": 2.8e+21}, "fermi_level_above_the_conduction_band_bottom_eV": {"300 K": [0.98, 0.98, 0.99, 1.17], "600 K": [0.99, 0.99, 1.01, 1.17], "900 K": [1.01, 1.01, 1.02, 1.17]}, "conductivity_mass_in_electron_masses": {"300 K": [1.4, 1.4, 1.4, 1.5], "600 K": [1.4, 1.4, 1.4, 1.5], "900 K": [1.5, 1.5, 1.5, 1.5]}, "seebeck_mass_in_electron_masses": {"300 K": [0.49, 0.49, 0.47, null], "600 K": [0.38, 0.38, 0.36, null], "900 K": [0.32, 0.32, 0.3, null]}, "highest_power_factor_over_relaxation_time_1e10_W_per_m_K2_s": {"300 K": null, "600 K": null, "900 K": null}, "doping_at_that_power_factor_per_cm3": {"300 K": null, "600 K": null, "900 K": null}, "seebeck_coefficient_at_that_power_factor_microvolt_per_K": {"300 K": null, "600 K": null, "900 K": null}, "overlap_of_these_bands_eV": 1.79}, "ground_state": {"method": "r²SCAN+rVV10", "program": "dft", "energy_above_hull_meV_per_atom": 63, "magnetic_order": "none"}, "notes_on_the_results": {"notes": ["The bands are r²SCAN's, corrected by a fit to HSE06's own levels at 63 k-points. Near the edges the fit misses a point that is left out of it by about 27 meV, on average.", "The bands have an overlap of 1.79 eV, against an overlap of 1.46 eV in r²SCAN with spin–orbit coupling. A narrow gap or an overlap can change much with the method, and these results with it. HSE06 was made self-consistent on a thin k-mesh, which can widen a narrow gap by about 0.05 eV.", "The sums count the calculated bands' states within 1.2 eV of the band edges, with BoltzTraP2's limit on the Fermi function's argument (fd._FD_XMAX) set to 60. For the second set, our script finds the mean squared velocity at each energy in bins of 0.005 meV, on up to eight randomly shifted k-meshes.", "BoltzTraP2 interpolated the bands from 2,761 k-points that symmetry leaves distinct, and misses further points in and around the overlap by about 2 meV. The crystal's lattice planes lie up to 13.6 Å apart, so each k-point near a band edge was put on a line of 16 across the zone, at right angles to those planes. As a check, the sums were repeated with lines of half as many, and with a Fourier series that is smoother from one line to the next, and on a coarser mesh of the interpolated bands, each time with other random shifts. That changes the given tables of Seebeck coefficients and conductivities by 5% or less, with a coefficient's size taken as at least 86 μV/K and at most 500. Any that it changes by over 5%, or doesn't give, is null, as is an axis's coefficient wherever its conductivity is. So is any mass or power factor that rests on one, or itself changes by over 10%, or whose best doping isn't settled. The values along an axis are null wherever it conducts under 2% as well as the best, since the fit's errors of a few meV can exceed the bands' own dispersion along it.", "If the real crystal has a gap, even HSE06 may leave it too narrow or closed, since the structure was relaxed without one, which can move the bonds that set it.", "The undoped crystal's own electrons and holes change the coefficient by 10 μV/K or more up to 10²⁰ per cm³ at 300 K, up to 10²¹ at 600 K and up to 10²¹ at 900 K, and the second set's often at heavier doping and lower temperature too. Those values, of which some even have their sign reversed, hang on the overlap, and on giving electrons and holes the same relaxation time.", "The undoped values hang on the overlap, and the coefficient above all on the assumption that electrons and holes have the same relaxation time. At 300, 600 and 900 K the two sets disagree even in its sign, so the bands alone don't settle it.", "The values without an axis are for grains of all orientations side by side. It can conduct under 5% as well along b as it does at best, so the coefficient there is of little use, and a few carriers of the other sign can set it."]}, "run_times": {"this_property": ["r²SCAN single point (14 atoms, 48 k-points): 9 s on 4 vCPUs (AMD EPYC).", "r²SCAN single point (14 atoms, 320 k-points): 10 s on 16 vCPUs (AMD EPYC).", "r²SCAN single point with band energies (14 atoms, 225 k-points, bands at 188 k-points): 15 s on 16 vCPUs (AMD EPYC).", "r²SCAN+SOC single point with band energies, 13 runs (14 atoms, 192 k-points): from 11 s (bands at 9 k-points) to 2.0 min (bands at 84 k-points) on 16 vCPUs, summing to 13 min.", "Gaussian-process model of a hybrid's correction to the bands, 5 runs: 1 to 2 s each on 4 vCPUs (Intel Xeon), summing to 8 s.", "HSE06+SOC single point with band energies, 4 runs (14 atoms, 20 k-points, light settings): from 2.0 min (bands at 18 k-points) to 4.3 min (bands at 12 k-points) on 16 vCPUs, summing to 12 min.", "r²SCAN+SOC single point with band energies, 17 runs (14 atoms, 192 k-points, bands at 118 k-points): 45 s to 2.6 min each on 16 vCPUs (Intel Xeon), summing to 25 min.", "BoltzTraP2, band interpolation and Boltzmann transport, 4 runs (14 atoms, 18 bands): from 2.4 min to 4.2 min (both of those: 2,761 irreducible k-points) on 4 vCPUs (AMD EPYC), summing to 12 min.", "Together these used 14 vCPU-hours."]}}